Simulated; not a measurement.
{"formula": "RhSb", "space_group": "P6_3/mmc", "property": "relaxed structure and formation energy", "method": {"name": "r²SCAN", "program": "dft", "known_error": "On compounds other than oxides and halides in our tests, it missed measured formation enthalpies by 0.06 eV per atom and volumes by 1.6% on average. Its competing phases and elements may have used any of our builds. Put on one zero, their energies agreed within 0.13 meV per atom in nine of ten, but about one magnetic run in fifty ended in another state."}, "notes": ["A learned potential took the relaxation's first steps, and DFT finished it. No distortion of lower symmetry was looked for, except any that an order of spins or orbitals brings, so the crystal may be unstable against one.", "The values with spin–orbit coupling rest on a further run, with no atom moved. All the others leave it out.", "The hull is built from a list of measured and predicted phases of these elements, in the same method. Most of those were relaxed by a learned potential and then loosely by DFT, which in a few left the potential's cell as it was.", "In our tests the cohesive energies of 22 transition metals missed by 0.4 eV per atom on average, and a compound carries its elements' errors in proportion.", "The states at the Fermi level are averaged over about 0.1 eV.", "The formation energy is relative to fcc Rh and rhombohedral Sb."], "values": {"formation_energy_eV_per_atom": -0.515, "energy_above_hull_meV_per_atom": 8, "cohesive_energy_eV_per_atom": 4.51, "band_gap_eV": 0.0, "states_at_fermi_level_per_eV_per_atom": 0.43, "unenhanced_sommerfeld_coefficient_mJ_per_K2_per_mol_of_atoms": 1.02, "density_g_per_cm3": 9.73, "volume_Å3_per_atom": 19.16, "magnetic_order": "none", "formation_energy_with_spin_orbit_eV_per_atom": -0.508, "band_gap_with_spin_orbit_eV": 0.0, "states_at_fermi_level_with_spin_orbit_per_eV_per_atom": 0.44, "dimensions_of_bonding": 3, "is_polar": false, "nearest_neighbours_Å": {"Rh–Sb": 2.69}, "neighbours": {"Rh": "6 Sb at 2.69 Å and 2 Rh at 2.79 Å", "Sb": "6 Rh at 2.69 Å [distorted trigonal prism]"}, "shortest_distances_of_other_pairs_Å": {"Sb–Sb": 3.62}, "lowest_mixture_of_other_formulas": [{"formula": "Rh3Sb2", "space_group": "Cmcm", "share_of_atoms": 0.625, "formation_energy_eV_per_atom": -0.449, "structure_is_from": "our own calculations"}, {"formula": "RhSb2", "space_group": "P2_1/c", "share_of_atoms": 0.375, "formation_energy_eV_per_atom": -0.505, "structure_is_from": "the Materials Project"}], "energy_above_that_mixture_meV_per_atom": -45}, "measured": ["Measured on RhSb (MnP type, Pnma): density 10.27 g/cm³ (bracketed value, consistent with X-ray cell).", "Measured on RhSb (Pnma): density 10.27 g/cm³ (X-ray density).", "Measured on SbRh (Pnma): volume 18.23 Å³/atom (diffraction)."], "structure": {"cell": {"a": 3.982, "c": 5.583}, "sites": [["Rh", "2a", 0, 0, 0], ["Sb", "2c", "1/3", "2/3", 0.25]], "relaxed_in": "r²SCAN", "before_relaxation": {"source": "a calculated one from the Open Quantum Materials Database", "space_group": "P6_3/mmc", "cell": {"a": 4.006, "c": 5.617}, "sites": [["Rh", "2a", 0, 0, 0], ["Sb", "2c", "1/3", "2/3", 0.25]]}}, "notes_on_the_results": {"notes": ["The crystal lies 8 meV per atom above another structure of this formula, a measured one (COD 9009911) in space group Pnma. That structure has a formation energy of −0.524 eV per atom and 18.6 Å³ per atom, and is listed with 8 atoms in its primitive cell. On its own mesh of k-points, that structure's gap is zero in r²SCAN.", "The relaxed crystal is itself among the listed phases, one built by analogy with a form of RhBi.", "No lower state came from starting with parallel spins."]}, "run_times": {"relaxation_and_ground_state": ["The learned potential PET-MAD, first guess at the structure, which DFT may not use (4 atoms): 12 s on 4 vCPUs (AMD EPYC).", "r²SCAN single point, 4 runs (4 atoms): from 6 s (567 k-points, light settings) to 8 s (567 k-points, spin-polarised, light settings) on 4 vCPUs (AMD EPYC), summing to 29 s.", "r²SCAN relaxation (4 atoms, 700 k-points, 6 steps): 11 s on 4 vCPUs (AMD EPYC).", "r²SCAN relaxation (4 atoms, 3,468 k-points, 2 steps): 8 s on 16 vCPUs (AMD EPYC).", "r²SCAN single point with band energies (4 atoms, 700 k-points, bands at 251 k-points): 8 s on 4 vCPUs (AMD EPYC).", "r²SCAN single point with density of states (4 atoms, 2,475 k-points): 13 s on 4 vCPUs (AMD EPYC).", "r²SCAN+SOC single point with density of states (4 atoms, 2,475 k-points): 16 s on 16 vCPUs (AMD EPYC).", "Together these used 11 vCPU-minutes."]}}